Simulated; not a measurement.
{"formula": "Ni3TeO6", "space_group": "R3", "property": "sound speeds, the Debye temperature, and rough estimates of the thermal conductivity", "method": {"name": "Christoffel's equation for sound, starting from the crystal as relaxed in LAK", "program": "VASP 6.6.1", "run_in": "LAK", "by_quantity": ["Debye temperature, longitudinal speed of sound, transverse speed of sound: LAK, from the elastic constants"], "in_general": "The elastic constants, from strained cells in the ground state's own method, give the speeds and the Debye temperature. Cahill's model gives the conductivity of a glass, and Slack's formula a rough one for the crystal, with no scattering calculated and the anharmonicity guessed from Poisson's ratio. In our test on 51 measured crystals, with r²SCAN's elastic constants, Slack's was typically off by a factor of 2.6, either way. The ground state's own program gives the stresses. Our own scripts fit the elastic constants to them, and apply the published formulas."}, "structure": {"cell": {"a": 5.157, "c": 13.889}, "sites": [["Ni", "3a", 0, 0, 0], ["Ni", "3a", 0, 0, 0.2037], ["Ni", "3a", 0, 0, 0.4937], ["Te", "3a", 0, 0, 0.6945], ["O", "9b", 0.0312, 0.6931, 0.764], ["O", "9b", 0.0424, 0.3721, 0.2701]], "relaxed_in": "LAK", "starting_structure": "a measured one from the Crystallography Open Database"}, "values": {"longitudinal_sound_speed_of_a_polycrystal_in_km/s": 6.73, "shear_sound_speed_of_a_polycrystal_in_km/s": 3.58, "Debye_mean_of_the_sound_speeds_in_km/s": 4.0, "highest_sound_speed_in_any_direction_in_km/s": 6.92, "lowest_sound_speed_in_any_direction_in_km/s": 3.45, "acoustic_impedance_of_a_polycrystal_in_MRayl": 41.9, "Debye_temperature_from_the_elastic_constants_in_K": 541, "least_lattice_thermal_conductivity_at_300_K_by_Cahill's_model_in_W/(m_K)": 1.29, "lattice_thermal_conductivity_at_300_K_by_Slack's_formula_in_W/(m_K)": 9.7}, "notes_on_the_results": {"notes": ["Sound, from the elastic constants by VASP's LAK: in a polycrystal 6.73 km/s lengthwise and 3.58 in shear, from a bulk modulus of 175 GPa, a shear modulus of 80.0 GPa and a density of 6.22 g/cm³. Its acoustic impedance is 41.9 MRayl.", "The three waves' speeds in km/s are 6.90, 3.66 and 3.46 along a; 6.54, 3.52 and 3.52 along c. Over all directions they range from 3.45 to 6.92.", "Debye temperature: 541 K, from a mean speed of 4.00 km/s, which is over the single crystal's directions and weights the slowest waves most.", "Cahill's model gives 1.29 W/(m K) at 300 K for the conductivity that its lattice would have as a glass, which is roughly the least that it could have.", "Slack's formula gives 9.7 W/(m K) at 300 K, for 10 atoms in the primitive cell and a Grüneisen parameter of 1.79, which is only guessed from Poisson's ratio, 0.30. No scattering of phonons was calculated."]}, "run_times": {"this_calculation": ["The learned potential PET-OMat, finite-difference Hessian to precondition DFT's relaxation, 5 runs (20 atoms): 12 to 14 s each on 4 vCPUs (AMD EPYC), summing to 66 s.", "VASP, LAK relaxation in a fixed cell for the elastic constants, 4 runs (20 atoms, 108 k-points, spin-polarised): from 26 min (7 steps) to 81 min (21 steps) on 32 vCPUs (AMD EPYC), summing to 3.0 h.", "VASP, LAK relaxation in a fixed cell for the elastic constants (20 atoms, 108 k-points, spin-polarised, 2 steps): 14 min on 16 vCPUs (AMD EPYC).", "Together these used 100 vCPU-hours."]}}